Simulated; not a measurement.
{"formula": "C4H6N4O4", "space_group": "P-1", "property": "spin–orbit splittings at the band edges", "method": {"name": "r²SCAN with spin–orbit coupling", "program": "dft", "known_error": "In our tests on 11 semiconductors with no atom heavier than tellurium, r²SCAN's split-off energies were typically 5% under the measured ones (in Carrier and Wei, arXiv:cond-mat/0403409), while its gaps are usually too narrow, and its spin splittings have had only one test against measurement (Sakano et al., arXiv:1205.3005)."}, "notes": ["The bands, and so the gap, were made self-consistent with spin–orbit coupling, with no atom moved.", "The crystal has an inversion, which with time reversal keeps every level twofold, so no band's spins are split.", "Coordinates of k are in the reciprocal axes of the conventional cell."], "caution": "The crystal's structure or ground state is in some doubt; see the notes after the results.", "values": {"r²SCAN_gap_without_the_coupling_eV": 1.55, "r²SCAN_gap_with_the_coupling_eV": 1.55, "valence_top_at": "zone-boundary point k = (0, 0.5, 0)", "conduction_bottom_at": "zone-boundary point k = (0.5, −0.5, 0)", "valence_spin_splitting_meV": 0, "valence_spin_splitting_coefficient_α_eV_Å": 0, "conduction_spin_splitting_meV": 0, "conduction_spin_splitting_coefficient_α_eV_Å": 0}, "structure": {"cell": {"a": 4.726, "b": 7.287, "c": 9.61, "alpha": 102.34, "beta": 93.91, "gamma": 106.35}, "sites": [["C", "2i", -0.0021, 0.3806, 0.1766], ["C", "2i", 0.0097, 0.7427, 0.7228], ["C", "2i", 0.1438, 0.108, 0.2549], ["C", "2i", 0.3033, 0.2091, 0.0391], ["H", "2i", 0.1551, 0.42, 0.9827], ["H", "2i", 0.237, 0.126, 0.5834], ["H", "2i", 0.3576, 0.3433, 0.6992], ["H", "2i", 0.396, 0.9877, 0.114], ["H", "2i", 0.4254, 0.8087, 0.3248], ["H", "2i", 0.5159, 0.3068, 0.5456], ["O", "2i", 0.1284, 0.4911, 0.819], ["O", "2i", 0.1521, 0.9939, 0.3318], ["O", "2i", 0.3089, 0.6184, 0.5862], ["O", "2i", 0.4368, 0.1895, 0.9334], ["N", "2i", 0.164, 0.7407, 0.6101], ["N", "2i", 0.1592, 0.3476, 0.0641], ["N", "2i", 0.2887, 0.0945, 0.1345], ["N", "2i", 0.4231, 0.2429, 0.6271]], "relaxed_in": "r²SCAN+rVV10", "starting_structure": "a measured one from the Crystallography Open Database"}, "ground_state": {"method": "r²SCAN+rVV10", "program": "dft", "energy_above_hull_meV_per_atom": 169, "magnetic_order": "none"}, "notes_on_the_results": {"notes": ["Without the coupling, neither edge is a threefold level that lies clear of the other bands, so no split-off energy is given.", "The remaining notes are on the crystal's structure and ground state.", "Another structure of this formula, in space group R-3, made of separate C₂HO₄ and C₂H₅N₄ groups, lies 32 meV per atom below the crystal.", "In our tests on crystals of molecules, so narrow a gap in r²SCAN+rVV10 was typically 25 to 40% narrower than HSE06's, which may itself be too narrow."]}, "run_times": {"this_property": ["r²SCAN single point, 2 runs (36 atoms): 5 s (36 k-points) and 13 s (140 k-points) on 16 vCPUs (AMD EPYC).", "r²SCAN single point with band energies, 3 runs (36 atoms, 36 k-points): from 9 s (bands at 59 k-points) to 12 s (bands at 134 k-points) on 16 vCPUs (AMD EPYC), summing to 30 s.", "r²SCAN+SOC single point with band energies (36 atoms, 36 k-points, with a search for the band edges over many further k-points): 19 s on 16 vCPUs (AMD EPYC).", "Together these used 18 vCPU-minutes."]}}